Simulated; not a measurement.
{"formula": "La7Co2Zn2", "space_group": "Cmmm", "property": "Bader charges", "method": {"name": "r²SCAN, with Bader's analysis of the density", "program": "our DFT code", "known_error": "In our tests on over 100 crystals, our DFT code's and VASP's mean charges of an element differed by 0.01 e in the median, and by about 0.3 e at most, in perchlorates, where our DFT code's match a calculation with all the electrons."}, "notes": ["Sites are numbered by element in the order of the structure's list, and are given only where an element's atoms differ by 0.05 e or more.", "A Bader charge is not an oxidation state: in a salt it's usually smaller, and in an alloy it also counts how the atoms share the space.", "Our own script averages the atoms' charges, and gives any maximum of the density on a bond between two like atoms of a non-metal or metalloid to those atoms.", "Electrons between the atoms, as in an electride, count as an atom's unless the density has a maximum there.", "The remaining notes are on the crystal's structure and ground state.", "r²SCAN puts the magnetic metals Cr, Fe and Co too low in energy beside many of their compounds, so one that has been made can seem unstable, most of all where that element is among its competing phases."], "values": {"mean_charges_e": {"La": 0.85, "Co": -1.7, "Zn": -1.27}, "charges_of_unlike_sites_e": {"La1": 1.13, "La2": 0.79, "La3": 0.81}, "mean_basin_volumes_Å3": {"La": 28.9, "Co": 25.3, "Zn": 32.6}}, "structure": {"cell": {"a": 7.843, "b": 11.525, "c": 7.047}, "sites": [["La", "2a", 0, 0, 0], ["La", "4l", 0, 0.5, 0.2513], ["La", "8m", 0.25, 0.25, 0.2529], ["Co", "4i", 0, 0.3, 0], ["Zn", "4h", 0.1557, 0, 0.5]], "relaxed_in": "r²SCAN", "starting_structure": "a calculated one from the Alexandria database"}, "ground_state": {"method": "r²SCAN", "program": "our DFT code", "energy_above_hull_meV_per_atom": 108, "magnetic_order": "none"}, "run_times": {"this_property": ["Our DFT code, r²SCAN single point with Bader charges (11 atoms, 300 k-points): 21 s on 16 vCPUs (Intel Xeon)."]}}